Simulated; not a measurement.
{"formula": "Ca2AcSbO6", "space_group": "Pc", "property": "spin–orbit splittings at the band edges", "method": {"name": "r²SCAN with spin–orbit coupling", "program": "dft", "known_error": "In our tests on 11 semiconductors with no atom heavier than tellurium, r²SCAN's split-off energies were typically 5% under the measured ones (in Carrier and Wei, arXiv:cond-mat/0403409), while its gaps are usually too narrow, and its spin splittings have had only one test against measurement (Sakano et al., arXiv:1205.3005)."}, "notes": ["The bands, and so the gap, were made self-consistent with spin–orbit coupling, with no atom moved.", "Coordinates of k are in the reciprocal axes of the conventional cell.", "The remaining notes are on the crystal's structure and ground state.", "The gap in r²SCAN is typically 20 to 30% too narrow, by our tests."], "structure": {"cell": {"a": 5.749, "b": 5.918, "c": 10.029, "beta": 124.78}, "sites": [["Ca", "2a", 0, 0.1963, 0], ["Ca", "2a", 0.2639, 0.2498, 0.7478], ["Ac", "2a", 0.5227, 0.2909, 0.4958], ["Sb", "2a", 0.761, 0.2488, 0.2447], ["O", "2a", 0.0824, 0.2034, 0.4763], ["O", "2a", 0.4211, 0.2842, 0.0164], ["O", "2a", 0.5338, 0.0556, 0.2914], ["O", "2a", 0.6467, 0.4697, 0.8059], ["O", "2a", 0.8946, 0.02, 0.6866], ["O", "2a", 0.9915, 0.4332, 0.1939]], "relaxed_in": "r²SCAN", "starting_structure": "a guess, made by putting other elements into another crystal's structure, and relaxing or resizing it with learned potentials"}, "values": {"r²SCAN_gap_without_the_coupling_eV": 4.54, "r²SCAN_gap_with_the_coupling_eV": 4.51, "valence_top_at": "near k = (0.44, 0, −0.13)", "conduction_bottom_at": "Γ", "valence_spin_splitting_meV": 31, "conduction_spin_splitting_meV": 0, "conduction_spin_splitting_coefficient_α_eV_Å": "under 0.05"}, "ground_state": {"method": "r²SCAN", "program": "dft", "energy_above_hull_meV_per_atom": 0, "magnetic_order": "none"}, "notes_on_the_results": {"notes": ["Without the coupling, neither edge is a threefold level that lies clear of the other bands, so no split-off energy is given.", "Spins at the valence edge: the band's two branches lie 31 meV apart. The edge lies 0.158 Å⁻¹ from the zone-boundary point k = (0.5, 0, 0), where time reversal makes them meet, and 25 meV higher than the band there. The mean of the two branches is higher at the edge too, and without the coupling the edge already lies 0.15 Å⁻¹ from that point. So it has been moved by something besides the splitting, and no linear coefficient describes it. Close to that point the band's branches part by 2αk, with α of 0.20 eV Å roughly along [3 0 2], 0.10 along [0 1 0], and next to nothing at right angles to both, which doesn't count as the edge's.", "Spins at the conduction edge: the band's two branches lie within 1 meV of each other. Near Γ they have no splitting that is linear in k, or one with a coefficient under 0.05 eV Å. The fit gives about 0.009, which is too small to be resolved here."]}, "run_times": {"this_property": ["r²SCAN+SOC single point with band energies (20 atoms, 36 k-points, with a search for the band edges over many further k-points): 10 min on 16 vCPUs (AMD EPYC)."]}}